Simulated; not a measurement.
{"formula": "Ag2VI3O11", "space_group": "Pbca", "property": "a calculation that gave no result", "of": "relaxed structure and ground state", "method": {"name": "LAK", "program": "VASP 6.6.1", "in_general": "The crystal is relaxed with density functional theory in VASP, a plane-wave PAW code, using LAK, a meta-GGA functional, with spin. DFT starts from a learned potential's guess (PET-MAD or PET-OMat) where that lies near the starting structure, and from the starting structure too where the guess goes far. A few collinear magnetic orders are tried wherever a moment survives, and the relaxation keeps the starting symmetry unless such an order lowers it. All this is at 0 K, for perfectly ordered crystals, without zero-point energy, spin–orbit coupling, a Hubbard U or long-range dispersion forces. VASP gives the energies, forces and stresses, and our own optimiser moves the atoms and the cell, with the stress corrected for the finite cutoff."}, "notes": ["Its times may leave out other runs that it had begun."], "structure": {"relaxed_in": null, "starting_structure": "a measured one from the Crystallography Open Database", "before_relaxation": {"space_group": "Pbca", "cell": {"a": 7.172, "b": 35.245, "c": 7.776}, "sites": [["Ag", "8c", 0.0529, 0.0834, 0.2249], ["Ag", "8c", 0.0536, 0.2385, 0.7829], ["V", "8c", 0.0485, 0.5805, 0.7778], ["I", "8c", 0.1777, 0.6847, 0.0531], ["I", "8c", 0.1871, 0.6484, 0.5332], ["I", "8c", 0.2482, 0.0076, 0.0165], ["O", "8c", 0.0179, 0.1196, 0.8801], ["O", "8c", 0.0458, 0.6867, 0.4612], ["O", "8c", 0.0545, 0.5301, 0.9022], ["O", "8c", 0.0561, 0.0369, 0.9447], ["O", "8c", 0.0747, 0.1869, 0.4173], ["O", "8c", 0.0835, 0.6055, 0.947], ["O", "8c", 0.1813, 0.6896, 0.8229], ["O", "8c", 0.202, 0.6213, 0.3351], ["O", "8c", 0.2211, 0.5312, 0.2225], ["O", "8c", 0.2207, 0.7336, 0.1053], ["O", "8c", 0.2348, 0.0738, 0.6925]]}}, "notes_on_the_results": {"notes": ["It was stopped before it finished."]}, "run_times": {"this_calculation": ["The learned potential PET-OMat, first guess at the structure, which DFT may not use (136 atoms): 37 s on 4 vCPUs (AMD EPYC).", "VASP, LAK single point, unfinished (136 atoms, 9 k-points, spin-polarised, light settings): 6.0 h on 16 vCPUs (Intel Xeon).", "VASP, LAK single point (136 atoms, 9 k-points, spin-polarised, light settings): 2.9 h on 16 vCPUs (AMD EPYC).", "The learned potential PET-OMat, finite-difference Hessian to precondition DFT's relaxation, 2 runs (136 atoms): 36 to 52 s each on 4 vCPUs (AMD EPYC).", "VASP, LAK relaxation (136 atoms, 4 k-points, 7 steps): 5.6 h on 32 vCPUs (AMD EPYC).", "VASP, LAK relaxation, unfinished (136 atoms, 9 k-points): 10 h on 32 vCPUs (AMD EPYC).", "Together these used 642 vCPU-hours."]}}